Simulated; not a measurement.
{"formula": "Y2BiSbO8", "space_group": "Cmmm", "property": "spin–orbit splittings at the band edges", "method": {"name": "r²SCAN with spin–orbit coupling", "program": "dft", "known_error": "In our tests on 11 semiconductors with no atom heavier than tellurium, r²SCAN's split-off energies were typically 5% under the measured ones (in Carrier and Wei, arXiv:cond-mat/0403409), while its gaps are usually too narrow, and its spin splittings have had only one test against measurement (Sakano et al., arXiv:1205.3005)."}, "notes": ["The bands, and so the gap, were made self-consistent with spin–orbit coupling, with no atom moved.", "The crystal has an inversion, which with time reversal keeps every level twofold, so no band's spins are split."], "values": {"r²SCAN_gap_without_the_coupling_eV": 0.92, "r²SCAN_gap_with_the_coupling_eV": 0.95, "valence_top_at": "Γ", "conduction_bottom_at": "Γ", "valence_spin_splitting_meV": 0, "valence_spin_splitting_coefficient_α_eV_Å": 0, "conduction_spin_splitting_meV": 0, "conduction_spin_splitting_coefficient_α_eV_Å": 0}, "structure": {"cell": {"a": 6.912, "b": 7.223, "c": 6.652}, "sites": [["Y", "4k", 0, 0, 0.2558], ["Bi", "2b", 0.5, 0, 0], ["Sb", "2c", 0.5, 0, 0.5], ["O", "4g", 0.206, 0, 0], ["O", "4h", 0.2182, 0, 0.5], ["O", "8n", 0, 0.3181, 0.2629]], "relaxed_in": "r²SCAN", "starting_structure": "a calculated one from the Alexandria database"}, "ground_state": {"method": "r²SCAN", "program": "dft", "energy_above_hull_meV_per_atom": 83, "magnetic_order": "none"}, "notes_on_the_results": {"notes": ["Without the coupling, neither edge is a threefold level that lies clear of the other bands, so no split-off energy is given.", "The remaining notes are on the crystal's structure and ground state.", "At its size, the gap in r²SCAN is typically 20 to 40% too narrow, by our tests, and can be under half the real one."]}, "run_times": {"this_property": ["r²SCAN+SOC single point with band energies (12 atoms, 96 k-points, with a search for the band edges over many further k-points): 12 s on 16 vCPUs (AMD EPYC)."]}}